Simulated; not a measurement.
{"formula": "VO", "space_group": "Pmmn", "property": "relaxed structure and ground state", "method": {"name": "r²SCANh", "program": "dft", "in_general": "The crystal is relaxed with density functional theory in a plane-wave PAW code, using r²SCANh, a hybrid of r²SCAN with a tenth of exact exchange, with spin. DFT starts from a learned potential's guess (PET-MAD or PET-OMat) where that lies near the starting structure, and from the starting structure too where the guess goes far. A few collinear magnetic orders are tried wherever a moment survives, and the relaxation keeps the starting symmetry unless such an order lowers it. All this is at 0 K, for perfectly ordered crystals, without zero-point energy, spin–orbit coupling, a Hubbard U or long-range dispersion forces. Here r²SCAN relaxes each crystal first and searches its magnetic orders. r²SCANh then relaxes it again on a coarser k-mesh, and its energy is corrected to the usual mesh by the change that r²SCAN shows between the two. That leaves an error of about 2 meV per atom in an insulator, and up to 20 in a metal. Where both functionals give a crystal no moments and a gap of over 0.15 eV, and r²SCAN shows that the coarser mesh displaces its structure, that is corrected in the same way.", "caveats": ["Real VO has many of both its V and its O sites empty. This is the ideal structure, with none empty."]}, "values": {"volume_Å3_per_atom": 9.82, "density_g_per_cm3": 5.66, "band_gap_eV": 2.89, "least_direct_gap_eV": 3.25, "magnetic_order": "antiferromagnetic", "net_spin_moment_μB_per_formula_unit": 0.0, "largest_atomic_spin_moment_μB": 2.14}, "structure": {"origin_choice": 2, "cell": {"a": 3.139, "b": 4.268, "c": 2.933}, "sites": [["V", "2a", 0.25, 0.25, 0.2116], ["O", "2b", 0.25, 0.75, 0.2843]], "relaxed_in": "r²SCANh", "starting_structure": "a calculated one from the Materials Project", "before_relaxation": {"space_group": "Fm-3m", "cell": {"a": 4.419}, "sites": [["V", "4a", 0, 0, 0], ["O", "4b", 0.5, 0.5, 0.5]]}}, "notes_on_the_results": {"notes": ["Relaxed VO: space group Pmmn, 4 atoms in the primitive cell, 9.82 Å³ per atom, 5.66 g/cm³", "The crystal began in space group Fm-3m with 2 atoms in the primitive cell, and lost some of that symmetry.", "Neighbours: V has 6 O (4 at 2.14 and 2 at 2.16 Å) [VO₆ octahedron, angles 86 to 94°]. O has 6 V (4 at 2.14 and 2 at 2.16 Å). The shortest V–V distance is 2.93 Å.", "Formation energy: −2.529 eV per atom, from bcc V (space group Im-3m) and O₂ molecules.", "Magnetism: antiferromagnetic, with no net moment. Spins are opposed in all of the V–V pairs at 2.93 Å and in none at 3.14 Å. The spins form (001) layers 1.2 to 1.7 Å apart, two up and two down. The pairs that O bridges at over 140° are V–O–V at 4.27 Å (169°), all parallel; and V–O–V at 4.30 Å (180°), all opposed. The moments within atomic spheres, whose radii are about 0.4 of each atom's shortest bond and so grow with it, are V ±2.14 μB. r²SCAN searched the magnetic orders from nine collinear starts, and its best with opposed spins was then relaxed in r²SCANh, as were parallel spins. In r²SCANh it lies 370 meV per V below them. In r²SCAN itself, the best order with opposed spins lies 455 meV per V below parallel spins.", "r²SCAN had relaxed the crystal to 9.72 Å³ per atom.", "Band gap (r²SCANh): 2.89 eV, indirect. The least direct gap is 3.25 eV. That is in the zone of the magnetic cell, which is twice as large as the crystal's primitive cell and folds its bands. On this structure r²SCAN's gap is 1.52 eV, and its least direct gap is 1.88 eV."]}, "run_times": {"this_calculation": ["The learned potential PET-OMat, first guess at the structure, which DFT may not use (2 atoms): 6 s on 4 vCPUs (AMD EPYC).", "r²SCAN single point, 19 runs: from 1 s (2 atoms, 10×10×10 k-mesh, light settings) to 59 s (8 atoms, 490 k-points, spin-polarised) on 4 vCPUs (Intel Xeon), summing to 3.2 min.", "r²SCAN relaxation, 8 runs (spin-polarised): from 3 s (4 atoms, 196 k-points, 2 steps) to 44 s (2 atoms, 21×21×21 k-mesh, 5 steps) on 4 vCPUs (Intel Xeon), summing to 2.1 min.", "r²SCAN relaxation, 3 runs (8 atoms, spin-polarised): from 9 s (432 k-points, 3 steps) to 21 s (120 k-points, 7 steps) on 16 vCPUs (AMD EPYC), summing to 41 s.", "r²SCANh single point, 4 runs (spin-polarised): from 7 s (2 atoms, 432 k-points) to 73 s (8 atoms, 108 k-points) on 16 vCPUs (Intel Xeon), summing to 1.9 min.", "PBEsol+U single point, 2 runs (spin-polarised): 1 s (2 atoms, 5×5×5 k-mesh) and 5 s (8 atoms, 32 k-points) on 4 vCPUs (Intel Xeon).", "r²SCANh relaxation, 2 runs (spin-polarised): 54 s (2 atoms, 432 k-points, 4 steps) and 6.4 min (8 atoms, 108 k-points, 5 steps) on 16 vCPUs (Intel Xeon).", "r²SCAN single point with band energies (8 atoms, 490 k-points, bands at 151 k-points, spin-polarised): 13 s on 16 vCPUs (Intel Xeon).", "r²SCAN single point with band energies, 2 runs (8 atoms, 490 k-points, spin-polarised): 29 s (bands at 17 k-points) and 31 s (bands at 42 k-points) on 4 vCPUs (Intel Xeon).", "r²SCANh single point with band energies (8 atoms, 108 k-points, bands at 5 k-points, spin-polarised): 51 s on 16 vCPUs (Intel Xeon).", "Together these used 3.4 vCPU-hours."]}}